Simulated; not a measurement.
{"formula": "Ti4AlGeC2", "space_group": "P-6m2", "property": "Bader charges", "method": {"name": "r²SCAN, with Bader's analysis of the density", "program": "our DFT code", "known_error": "In our tests on over 100 crystals, our DFT code's and VASP's mean charges of an element differed by 0.01 e in the median, and by about 0.3 e at most, in perchlorates, where our DFT code's match a calculation with all the electrons."}, "notes": ["Sites are numbered by element in the order of the structure's list, and are given only where an element's atoms differ by 0.05 e or more.", "A Bader charge is not an oxidation state: in a salt it's usually smaller, and in an alloy it also counts how the atoms share the space.", "Our own script averages the atoms' charges, and gives any maximum of the density on a bond between two like atoms of a non-metal or metalloid to those atoms.", "Electrons between the atoms, as in an electride, count as an atom's unless the density has a maximum there."], "structure": {"cell": {"a": 3.071, "c": 13.297}, "sites": [["Ti", "2g", 0, 0, 0.3428], ["Ti", "2h", "1/3", "2/3", 0.1701], ["Al", "1a", 0, 0, 0], ["Ge", "1d", "1/3", "2/3", 0.5], ["C", "2i", "2/3", "1/3", 0.2562]], "relaxed_in": "r²SCAN", "starting_structure": "a calculated one from the Open Quantum Materials Database"}, "values": {"mean_charges_e": {"Ti": 1.49, "Al": -0.83, "Ge": -1.02, "C": -2.05}, "charges_of_unlike_sites_e": {"Ti1": 1.53, "Ti2": 1.44}, "mean_basin_volumes_Å3": {"Ti": 9.7, "Al": 22.5, "Ge": 21.5, "C": 13.0}}, "ground_state": {"method": "r²SCAN", "program": "our DFT code", "energy_above_hull_meV_per_atom": 17, "magnetic_order": "none"}, "run_times": {"this_property": ["Our DFT code, r²SCAN single point with Bader charges (8 atoms, 1,024 k-points): 19 s on 4 vCPUs (AMD EPYC)."]}}